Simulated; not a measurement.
{"material": "amorphous SiO₂/largely crystalline HfO₂ with an oxide layer of 75% Tl and 25% La", "family": "dipole layers between amorphous silica and largely crystalline hafnia", "design": {"dopant": "Tl", "codopant": "La", "share": 25}, "added_cations_1e14_per_cm2": {"La": 1.81, "Tl": 5.44}, "method": "Learned potentials made this structure. NEP89 quenched the two films, and PET-MAD relaxed them, and then, with every mass set to 25 u, melted the middle of the stack at 5000 K, held it at 3200 K for 4.5 ps, cooled it to 1400 K in 9 ps and then to 100 K, and relaxed it. r²SCAN at 500 eV (PAW, Γ point, dipole correction) then relaxed it for up to 12 steps, towards 0.12 eV/Å. Atoms tagged 0 stayed where the potentials put them, and those tagged 2 moved as one body. The undoped stacks' and crystalline oxides' values were calculated beforehand in the DFT code, with the same PAW files. A threshold shift is the vacuum step of a blank, which is the same stack with a layer of HfO₂, less this stack's.", "check_against_measurements": "This method missed its check: for six elements, differences between mean shifts were 0.32 V off, where 0.25 was allowed and predicting no change gives 0.44. That supports a large change's direction, and not its size. The other quantities are unchecked. No measured shift was compared for Tl.", "limits": "There is no silicon channel, gate metal or fixed charge, and the layer was put at the interface by hand. The potentials have no explicit long-range electrostatics. PET-MAD's energies favour large dipoles more than r²SCAN's do, so it probably exaggerates differences between layers. The slab's free faces can set its gap. The melt's height is fixed by an assumed volume for each oxide, which the added thickness mostly repeats.", "note": "This is one small glass. Its step scatters from glass to glass by 0.6 to 1.2 V, depending on the layer, so only the mean of many is a prediction. A state's shares are as the DFT code divides it among the atoms, and another division would give other shares.", "zero_of_the_shifts": "The blank only adds HfO₂ to HfO₂, which should shift nothing, yet its vacuum step lies 0.26 ± 0.05 V from that of the stack with no layer, for an unknown cause. So the zero of these shifts is unsure by about that much, and those from the blank were mostly more negative than the measured ones.", "threshold_shift_of_all_cells_V": {"mean": -1.09, "standard_error": 0.087, "cells": 125, "mean_from_the_stack_with_no_layer": -0.82}, "r2SCAN": {"vacuum_step_hafnia_less_silica_eV": -0.8, "slab_gap_eV": 3.18, "highest_filled_state_shares": {"O": 0.61, "Si": 0.01, "Hf": 0.02, "Tl": 0.35, "La": 0.01}, "lowest_empty_state_shares": {"O": 0.3, "Si": 0.01, "Hf": 0.02, "Tl": 0.6, "La": 0.07}, "threshold_shift_V": -0.749, "largest_force_left_eV_per_angstrom": 0.18, "dopants": {"La": {"effective_coordination_number": 4.77, "oxygen_bond_angstrom": 2.405, "share_of_its_oxygens_on_Si": 0.3, "share_of_its_oxygens_on_Hf": 0.7}, "Tl": {"effective_coordination_number": 3.4, "oxygen_bond_angstrom": 2.625, "share_of_its_oxygens_on_Si": 0.5, "share_of_its_oxygens_on_Hf": 0.62}}, "Si_O_Si_bridges": 45, "oxygens_on_one_Si": 6, "O_O_bonds": 0}, "structure_from_the_learned_potentials": {"cell_angstrom": [10.5, 10.5, 29.0], "elements": "O O Si O O O O O O O Si O O O Si Si O O Si Si O O Si Si O O Si O Si Si O Si Si Si Si Si O Si Si O Si O Si O O O O O Si O O O O O O Si O O O O O O O Si O O Si O O O O O Hf O O Hf O O O O O Hf Hf Hf O Hf O O O O Hf O O O Hf O O Hf Hf O O O O O O O Hf O O O Hf Hf Hf O O O O O O O O Hf O O O Hf Hf Hf O Hf O Hf O O Hf O O O O Hf Hf Hf O O O O O Tl O O Tl O Tl Tl La Tl Tl La", "tags": "01011101001011010000100101111100011100000000010100001111011111011111100021121221221111222221221111221121121221112112212122112112122221121122122111111111111111", "positions_angstrom": [[8.918, 8.432, 8.287], [3.795, 9.968, 12.496], [9.775, 1.052, 7.053], [7.829, 0.07, 10.247], [10.36, 6.708, 9.975], [5.413, 0.947, 10.973], [4.837, 8.443, 7.885], [8.874, 4.824, 11.334], [6.283, 1.078, 8.501], [0.777, 1.049, 6.466], [7.731, 9.413, 11.354], [5.702, 6.305, 5.457], [0.436, 9.44, 9.733], [4.868, 6.737, 9.919], [7.134, 6.383, 6.329], [10.278, 10.365, 12.637], [3.78, 4.45, 5.202], [2.109, 9.531, 5.341], [1.842, 8.138, 6.183], [5.511, 2.351, 7.855], [8.667, 9.953, 12.614], [2.535, 3.349, 7.156], [4.111, 5.93, 5.852], [7.848, 4.116, 10.284], [6.579, 3.515, 7.632], [0.739, 9.042, 12.563], [0.575, 0.653, 9.774], [3.861, 4.867, 11.474], [10.219, 5.71, 11.296], [9.788, 8.23, 9.654], [4.159, 5.885, 7.476], [8.142, 3.76, 7.355], [2.794, 3.078, 8.725], [10.461, 1.532, 15.48], [2.4, 5.272, 10.867], [1.355, 7.517, 12.673], [8.94, 2.442, 6.754], [2.239, 0.499, 6.039], [9.228, 8.556, 6.696], [8.087, 7.658, 5.927], [5.133, 6.892, 8.32], [8.111, 5.044, 6.33], [3.501, 2.99, 5.891], [4.367, 2.756, 8.924], [4.866, 2.257, 6.381], [0.23, 0.853, 11.376], [2.849, 6.98, 5.534], [6.44, 4.871, 10.456], [3.508, 9.333, 8.214], [3.264, 0.193, 7.32], [6.653, 6.576, 7.871], [2.259, 8.384, 7.752], [8.616, 8.194, 10.803], [2.195, 6.87, 11.364], [0.978, 4.655, 11.398], [4.709, 9.96, 11.205], [0.204, 7.961, 6.239], [2.441, 4.513, 9.414], [7.463, 2.568, 10.564], [5.639, 6.282, 12.635], [6.145, 9.083, 11.543], [0.0, 0.681, 14.007], [8.663, 4.085, 8.866], [6.732, 1.223, 10.07], [3.806, 9.678, 9.809], [1.254, 0.913, 16.273], [5.274, 5.744, 11.184], [1.83, 1.76, 9.392], [2.15, 7.291, 14.038], [9.102, 10.183, 6.444], [2.8, 1.732, 5.108], [9.939, 0.973, 8.673], [10.33, 7.958, 23.465], [5.071, 7.092, 16.423], [10.345, 2.312, 18.204], [6.83, 2.71, 23.467], [1.34, 6.937, 16.654], [1.583, 4.003, 23.839], [3.33, 1.234, 22.078], [5.044, 10.385, 20.079], [10.328, 9.209, 21.881], [3.33, 2.708, 23.465], [5.046, 1.032, 18.194], [10.449, 9.103, 19.826], [1.632, 2.596, 19.913], [8.571, 6.103, 18.267], [8.58, 1.564, 23.892], [3.33, 6.485, 22.08], [6.831, 6.484, 22.079], [8.578, 9.253, 23.839], [8.58, 5.372, 22.366], [3.154, 10.198, 18.165], [10.331, 6.487, 22.076], [1.579, 1.562, 23.89], [1.596, 1.179, 18.346], [8.514, 2.515, 19.878], [1.606, 7.862, 20.02], [10.373, 3.687, 19.723], [3.33, 7.958, 23.466], [5.08, 1.562, 23.891], [9.922, 7.529, 18.726], [7.134, 7.488, 18.631], [10.329, 1.236, 22.079], [3.34, 5.157, 18.303], [6.697, 4.986, 18.125], [5.08, 6.812, 23.891], [5.092, 6.444, 18.439], [6.829, 9.208, 21.883], [10.329, 3.959, 21.885], [9.017, 1.135, 16.216], [6.723, 9.1, 19.759], [8.599, 1.144, 18.316], [6.831, 7.957, 23.466], [1.531, 5.091, 20.246], [3.322, 7.65, 18.222], [5.076, 4.003, 23.84], [8.576, 4.004, 23.841], [4.906, 0.204, 16.356], [6.83, 1.235, 22.079], [3.36, 2.28, 18.078], [8.582, 6.812, 23.892], [5.08, 0.122, 22.366], [8.586, 10.106, 20.201], [1.582, 10.418, 20.2], [3.33, 3.958, 21.881], [3.384, 3.681, 19.704], [6.766, 3.653, 19.711], [1.579, 0.123, 22.364], [5.131, 5.107, 20.204], [5.08, 5.373, 22.367], [5.079, 9.252, 23.84], [8.578, 0.124, 22.366], [6.83, 3.957, 21.883], [6.798, 2.308, 17.926], [3.314, 8.998, 19.784], [1.578, 9.253, 23.837], [6.925, 10.326, 18.218], [8.59, 5.091, 20.111], [3.33, 9.207, 21.882], [10.33, 2.708, 23.467], [1.61, 6.392, 18.58], [1.579, 5.373, 22.367], [1.579, 6.812, 23.891], [10.487, 5.007, 18.126], [5.105, 2.548, 19.871], [10.435, 6.579, 12.69], [8.667, 5.924, 16.253], [6.902, 3.891, 15.963], [0.081, 3.113, 15.184], [5.049, 7.86, 19.948], [6.681, 0.564, 14.851], [10.322, 10.276, 18.239], [3.92, 5.424, 14.278], [6.868, 7.421, 14.517], [0.228, 5.363, 15.449], [9.928, 8.859, 16.202], [2.887, 1.555, 13.089], [3.436, 8.721, 16.166]]}, "structure_after_r2SCAN": {"cell_angstrom": [10.5, 10.5, 29.0], "elements": "O O Si O O O O O O O Si O O O Si Si O O Si Si O O Si Si O O Si O Si Si O Si Si Si Si Si O Si Si O Si O Si O O O O O Si O O O O O O Si O O O O O O O Si O O Si O O O O O Hf O O Hf O O O O O Hf Hf Hf O Hf O O O O Hf O O O Hf O O Hf Hf O O O O O O O Hf O O O Hf Hf Hf O O O O O O O O Hf O O O Hf Hf Hf O Hf O Hf O O Hf O O O O Hf Hf Hf O O O O O Tl O O Tl O Tl Tl La Tl Tl La", "tags": "01011101001011010000100101111100011100000000010100001111011111011111100021121221221111222221221111221121121221112112212122112112122221121122122111111111111111", "positions_angstrom": [[8.918, 8.432, 8.287], [3.891, 9.89, 12.574], [9.775, 1.052, 7.053], [7.83, 0.015, 10.164], [10.384, 6.667, 9.848], [5.447, 0.907, 10.988], [4.837, 8.443, 7.885], [8.915, 4.821, 11.309], [6.283, 1.078, 8.501], [0.777, 1.049, 6.466], [7.746, 9.347, 11.258], [5.702, 6.305, 5.457], [0.486, 9.416, 9.639], [4.902, 6.726, 9.911], [7.134, 6.383, 6.329], [10.304, 10.356, 12.426], [3.78, 4.45, 5.202], [2.109, 9.531, 5.341], [1.842, 8.138, 6.183], [5.511, 2.351, 7.855], [8.716, 9.897, 12.48], [2.535, 3.349, 7.156], [4.111, 5.93, 5.852], [7.866, 4.084, 10.288], [6.579, 3.515, 7.632], [0.82, 9.075, 12.353], [0.627, 0.644, 9.69], [3.871, 4.858, 11.409], [10.26, 5.706, 11.187], [9.833, 8.21, 9.603], [4.159, 5.885, 7.476], [8.142, 3.76, 7.355], [2.794, 3.078, 8.725], [10.352, 1.653, 15.072], [2.435, 5.28, 10.782], [1.461, 7.579, 12.419], [8.94, 2.442, 6.754], [2.239, 0.499, 6.039], [9.228, 8.556, 6.696], [8.087, 7.658, 5.927], [5.133, 6.892, 8.32], [8.111, 5.044, 6.33], [3.501, 2.99, 5.891], [4.367, 2.756, 8.924], [4.866, 2.257, 6.381], [0.206, 0.879, 11.225], [2.849, 6.98, 5.534], [6.455, 4.826, 10.444], [3.508, 9.333, 8.214], [3.264, 0.193, 7.32], [6.653, 6.576, 7.871], [2.259, 8.384, 7.752], [8.652, 8.129, 10.737], [2.228, 6.902, 11.101], [1.027, 4.675, 11.37], [4.715, 9.931, 11.226], [0.204, 7.961, 6.239], [2.427, 4.526, 9.347], [7.498, 2.531, 10.572], [5.665, 6.22, 12.611], [6.162, 9.021, 11.455], [0.025, 0.691, 13.744], [8.663, 4.085, 8.866], [6.749, 1.19, 10.067], [3.792, 9.676, 9.819], [1.251, 1.195, 15.786], [5.291, 5.712, 11.157], [1.857, 1.754, 9.318], [2.347, 7.342, 13.71], [9.102, 10.183, 6.444], [2.8, 1.732, 5.108], [9.939, 0.973, 8.673], [10.233, 7.979, 22.82], [4.983, 7.045, 15.803], [10.227, 2.329, 17.662], [6.732, 2.731, 22.822], [1.188, 7.083, 16.1], [1.486, 4.024, 23.194], [3.233, 1.256, 21.433], [4.956, 10.412, 19.45], [10.231, 9.231, 21.236], [3.233, 2.73, 22.82], [4.945, 1.092, 17.586], [10.355, 9.126, 19.188], [1.54, 2.647, 19.329], [8.447, 6.126, 17.648], [8.483, 1.586, 23.247], [3.233, 6.507, 21.435], [6.734, 6.506, 21.434], [8.481, 9.274, 23.194], [8.483, 5.394, 21.722], [3.087, 10.244, 17.543], [10.234, 6.508, 21.431], [1.482, 1.584, 23.245], [1.521, 1.225, 17.818], [8.408, 2.544, 19.309], [1.51, 7.9, 19.357], [10.266, 3.738, 19.105], [3.233, 7.98, 22.822], [4.982, 1.584, 23.246], [9.728, 7.576, 18.15], [6.99, 7.502, 17.976], [10.232, 1.257, 21.434], [3.233, 5.181, 17.645], [6.606, 4.99, 17.477], [4.983, 6.834, 23.246], [5.021, 6.46, 17.852], [6.732, 9.23, 21.238], [10.232, 3.981, 21.24], [8.913, 1.18, 15.732], [6.614, 9.122, 19.113], [8.482, 1.146, 17.786], [6.734, 7.979, 22.821], [1.436, 5.13, 19.606], [3.269, 7.666, 17.605], [4.978, 4.025, 23.195], [8.479, 4.026, 23.196], [4.697, 0.44, 15.65], [6.733, 1.257, 21.435], [3.267, 2.337, 17.485], [8.485, 6.834, 23.247], [4.983, 0.144, 21.722], [8.477, 10.159, 19.526], [1.507, 10.437, 19.587], [3.232, 3.98, 21.237], [3.287, 3.725, 19.074], [6.675, 3.668, 19.072], [1.481, 0.144, 21.719], [5.022, 5.134, 19.556], [4.982, 5.394, 21.722], [4.982, 9.274, 23.195], [8.481, 0.145, 21.722], [6.732, 3.979, 21.239], [6.723, 2.314, 17.354], [3.231, 9.029, 19.146], [1.481, 9.275, 23.193], [6.769, 10.312, 17.537], [8.488, 5.116, 19.477], [3.233, 9.229, 21.237], [10.233, 2.73, 22.822], [1.543, 6.43, 17.957], [1.482, 5.394, 21.722], [1.481, 6.834, 23.247], [10.38, 5.056, 17.491], [5.003, 2.576, 19.248], [10.521, 6.654, 12.525], [8.542, 5.981, 15.627], [7.099, 3.844, 15.251], [-0.188, 3.206, 14.672], [4.961, 7.887, 19.346], [6.687, 0.612, 14.287], [10.288, 10.3, 17.61], [3.96, 5.301, 14.268], [6.827, 7.577, 14.25], [0.128, 5.414, 14.901], [9.776, 8.878, 15.614], [3.218, 1.561, 13.828], [3.353, 8.733, 15.5]]}, "run_times": ["melt and quench of 2 cells with the learned potential PET-MAD, 64 runs (158 atoms): 2,806 to 4,915 s each on 4 vCPUs (AMD EPYC, Intel Xeon).", "r²SCAN relaxation, 125 runs (158 atoms): 82 to 870 s each on 16 vCPUs (AMD EPYC, Intel Xeon).", "HSE06 single point, 4 runs (158 atoms): 416 to 994 s each on 16 vCPUs (AMD EPYC, Intel Xeon)."]}